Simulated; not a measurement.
{"series": "SiHC(CH3)(NCH3)2*, on the clean faces of conductors", "what_changes": "the face", "about": "These values are gathered from the members' own records, and the series may have further members that aren't given here. A pair of members is compared in the methods that have both. The methods disagree on it if two put it in opposite orders, each by more than any stated margin, and it's otherwise too close to tell if one is within that margin. Signs are counted likewise. A percentage is null where the mean size is within the margin. Agreement between methods doesn't show that they're right.", "quantities": [{"quantity": "the energy of 4 CH4(g) + 2 NH3(g) + SiH4(g) → SiHC(CH3)(NCH3)2* + 8 H2(g), in eV", "methods_and_checks": ["Plane-wave PAW DFT. rev-vdW-DF2 made the structures and vibrations, from starts that learned potentials proposed, and r²SCAN+rVV10, optB88-vdW and RPBE are single points on those structures. optB88-vdW is close kin to rev-vdW-DF2, so their agreement shows little, and RPBE has no dispersion, so it binds large fragments too weakly. A star marks what is adsorbed. Each fragment is alone in its cell on a clean face, where a film that grows is crowded and rough. Energies are electronic, with no zero-point energy unless they say so. Against 9 binding energies of H, O and small molecules on Ru, Rh and Ir, derived from measurements, the mean absolute error was 0.33 eV (29% of the mean size) in rev-vdW-DF2, 0.49 (43%) in r²SCAN+rVV10, 0.33 (29%) in optB88-vdW and 0.29 (25%) in RPBE. In rev-vdW-DF2, all of them were too strong. RPBE's error is mostly that of NH₃ and two alkanes, which it binds too weakly or not at all. In rev-vdW-DF2, 7 differences between them of over 0.2 eV (0.61 on average) were 25% off, and 100% had the right sign. So rev-vdW-DF2 missed our pass mark (0.2 eV and 25%, with differences under 50% off and 85% right in sign). Trends between faces are barely tested. No measured case had a halogen, a precursor or a large ligand, or was on Mo or a compound."], "members": [{"member": "Co(0001)", "note": "It changes the cell's moment by -2.0 μB in rev-vdW-DF2, but by -0.0 in r²SCAN+rVV10, so their magnetic states may differ. In DFT 2 of its 3 starts didn't stay whole, and the lowest of those became Me-amd* + H* + Si*, so this minimum may be a high and short-lived one, whose energy is no guide to how strongly the face binds it.", "rev-vdW-DF2": 3.77, "r²SCAN+rVV10": 4.42, "optB88-vdW": 3.84, "RPBE": 6.83}, {"member": "Ni(111)", "note": "In DFT 1 of its 3 starts didn't stay whole, and the lowest of those became cyclo[C(CH3)(NCH3)N(CH3)SiH]*, so this minimum may be a high and short-lived one, whose energy is no guide to how strongly the face binds it.", "rev-vdW-DF2": 3.48, "r²SCAN+rVV10": 3.79, "optB88-vdW": 3.52, "RPBE": 6.48}, {"member": "NiSi(010)", "rev-vdW-DF2": 2.34, "r²SCAN+rVV10": 2.63, "optB88-vdW": 2.34, "RPBE": 4.95}], "agreement": {"margin": 0.05, "all methods but RPBE": {"on_each_member's_sign": {"agree": 3, "disagree": 0}, "on_each_pair's_order": {"agree": 3, "disagree": 0}}, "all methods": {"on_each_member's_sign": {"agree": 3, "disagree": 0}, "on_each_pair's_order": {"agree": 3, "disagree": 0}}, "r²SCAN+rVV10 against rev-vdW-DF2": {"on_each_member's_sign": {"agree": 3, "disagree": 0}, "on_each_pair's_order": {"agree": 3, "disagree": 0}, "mean_difference": 0.417, "mean_absolute_difference_as_percent_of_the_mean_size": 13.0, "mean_absolute_difference_in_changes_between_members_as_percent_of_their_mean_size": 25.2}, "optB88-vdW against rev-vdW-DF2": {"on_each_member's_sign": {"agree": 3, "disagree": 0}, "on_each_pair's_order": {"agree": 3, "disagree": 0}, "mean_difference": 0.0367, "mean_absolute_difference_as_percent_of_the_mean_size": 1.1, "mean_absolute_difference_in_changes_between_members_as_percent_of_their_mean_size": 4.9}, "RPBE against rev-vdW-DF2": {"on_each_member's_sign": {"agree": 3, "disagree": 0}, "on_each_pair's_order": {"agree": 3, "disagree": 0}, "mean_difference": 2.89, "mean_absolute_difference_as_percent_of_the_mean_size": 90.4, "mean_absolute_difference_in_changes_between_members_as_percent_of_their_mean_size": 31.5}}}]}